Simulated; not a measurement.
{"formula": "NdOF", "space_group": "R-3m", "property": "Bader charges", "method": {"name": "r²SCAN, with Bader's analysis of the density", "program": "our DFT code", "known_error": "In our tests on ten compounds of lanthanides with 4f in the core, our DFT code's charge on the lanthanide was 0.03 to 0.08 e higher than VASP's, and no other element's differed by more."}, "notes": ["A Bader charge is not an oxidation state: in a salt it's usually smaller, and in an alloy it also counts how the atoms share the space.", "Our own script averages the atoms' charges, and gives any maximum of the density on a bond between two like atoms of a non-metal or metalloid to those atoms.", "The remaining notes are on the crystal's structure and ground state.", "Nd is calculated as trivalent, with its 4f electrons held in the core, so their moment and levels are left out. Its PAW file is pslibrary's, regenerated with an added f projector that was set by agreement with VASP.", "The gap in r²SCAN is usually too narrow, but the 4f levels that are left out, above all Pr's and Tb's, can really lie inside a wide gap, and make the real one narrower still."], "values": {"mean_charges_e": {"Nd": 2.27, "O": -1.41, "F": -0.85}, "mean_basin_volumes_Å3": {"Nd": 16.3, "O": 15.1, "F": 13.5}}, "structure": {"cell": {"a": 3.967, "c": 19.748}, "sites": [["Nd", "6c", 0, 0, 0.242], ["O", "6c", 0, 0, 0.1216], ["F", "6c", 0, 0, 0.3698]], "relaxed_in": "r²SCAN", "starting_structure": "a measured one from the Crystallography Open Database"}, "ground_state": {"method": "r²SCAN", "program": "our DFT code", "energy_above_hull_meV_per_atom": 0, "magnetic_order_without_4f_moments": "none"}, "run_times": {"this_property": ["Our DFT code, r²SCAN single point with Bader charges (6 atoms, 500 k-points): 9 s on 4 vCPUs (AMD EPYC)."]}}